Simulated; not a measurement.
{"formula": "Zr2Cr4Fe3C3", "space_group": "C2/c", "property": "orbital make-up of the electronic states", "method": {"name": "r²SCAN, with Löwdin's projections of the states", "program": "our DFT code", "known_error": "In our tests on 61 crystals, our DFT code and VASP agreed within 0.05 eV on a centre and 1 point on a share nine times in ten, but another choice of orbitals often changes a share by 10 to 60% of itself, and typically moves a centre by 0.1 eV, or by 0.3 for an early metal's d and 0.7 for a metal's p."}, "notes": ["Our DFT code projects the states on free atoms' orbitals, made orthogonal by Löwdin's method, and our own script averages over energy, so counts and shares are approximate.", "A shell's centre is the mean energy of the middle 80% of its filled states, over all its element's atoms, and its marks are the means around their 10% and 90% points. Its count includes its share of the bonds, so a formally empty shell has one too.", "Energies are from the Fermi level, and states are counted down to −12 eV, or −17 for Zr 4d, Cr 3d and C 2p. A shell may have gaps between its marks, so its centre is a mean and needn't be a level. Weight in a distant band can pull a mark far out, and the centre too.", "Densities of states are of both spins, and are converged to about 5%, except beside narrow peaks and in dips. Those at the Fermi level are averaged over about 0.1 eV, so beside a steep edge they take in its tail.", "The rest of the states lies in shells that aren't named, such as most elements' outer s, or in no orbital, as between the atoms. Most metals' empty p shells aren't projected on, so their neighbours' counts and shares take in part of that weight.", "The remaining notes are on the crystal's structure and ground state.", "r²SCAN puts the magnetic metals Cr, Fe and Co too low in energy beside many of their compounds, so one that has been made can seem unstable, most of all where that element is among its competing phases.", "r²SCAN can give a metal moments that are too large, or that the real one lacks, and can choose the wrong order."], "structure": {"cell": {"a": 8.824, "b": 5.098, "c": 13.064, "beta": 103.31}, "sites": [["Zr", "8f", 0.0404, 0.0814, 0.8797], ["Cr", "8f", 0.1092, 0.4068, 0.0781], ["Cr", "8f", 0.2287, 0.42, 0.4218], ["Fe", "4e", 0, 0.4215, 0.25], ["Fe", "8f", 0.2478, 0.1622, 0.2507], ["C", "4c", 0.25, 0.25, 0], ["C", "8f", 0.0869, 0.2606, 0.5]], "relaxed_in": "r²SCAN", "starting_structure": "a calculated one from the Open Quantum Materials Database"}, "values": {"filled_shells": {"Zr 4d": {"electrons_per_atom": 3.0, "centre_eV": -2.87, "lower_mark_eV": -7.3, "upper_mark_eV": -0.7}, "Cr 3d": {"electrons_per_atom": 5.1, "centre_eV": -2.45, "lower_mark_eV": -6.1, "upper_mark_eV": -0.5}, "Fe 3d": {"electrons_per_atom": 6.6, "centre_eV": -2.65, "lower_mark_eV": -4.2, "upper_mark_eV": -0.8}, "C 2p": {"electrons_per_atom": 3.2, "centre_eV": -4.59, "lower_mark_eV": -6.1, "upper_mark_eV": -2.8}}, "states_at_the_fermi_level_per_eV_per_atom": 0.51, "mean_states_per_eV_per_atom_in_ranges_from_the_fermi_level": {"−1.5 to 0 eV": 0.91, "−0.3 to 0 eV": 0.57, "0 to 0.3 eV": 0.59, "0 to 1.5 eV": 0.78}, "shares_at_the_fermi_level_percent": {"Cr 3d": 55, "Fe 3d": 24, "Zr 4d": 10, "C 2p": 4, "the rest": 7}, "states_at_the_fermi_level_per_eV_per_atom_of_its_element": {"Zr 4d": 0.3, "Cr 3d": 0.85, "Fe 3d": 0.48, "C 2p": 0.075}}, "ground_state": {"method": "r²SCAN", "program": "our DFT code", "energy_above_hull_meV_per_atom": 141, "magnetic_order": "ferromagnetic"}, "notes_on_the_results": {"notes": ["Within 1.5 eV of the Fermi level the density of states, per eV and atom and averaged over about 0.1 eV, is highest (1.20) at −1.20 eV. It stays above half of that from −2.48 to −0.18 eV, which reaches beyond those 1.5 eV. Within 1.5 eV of the Fermi level it is lowest (0.49) at −0.05 eV."]}, "run_times": {"this_property": ["Our DFT code, r²SCAN single point with density of states (24 atoms, 8×8×8 k-mesh, 15×15×15 k-mesh for the density of states, spin-polarised): 24 min on 16 vCPUs (Intel Xeon)."]}}